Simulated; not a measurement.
{"formula": "Cu2InAlSe4", "space_group": "I-4", "property": "point defect", "of": {"defect": "Se vacancy"}, "method": {"name": "DD-RSH-CAM supercell at one k-point, with the atoms held where r²SCAN left them after a search in PBEsol, and corrected for its size", "program": "VASP 6.6.1, with our DFT code for the band gap and the permittivities, and pydefect 0.10.1 for the correction", "known_error": "Seven anion vacancies' levels were 0.2 eV from measured ones on average."}, "notes": ["Charges from +2 to −2 were calculated, in a supercell of 48 atoms whose images lie 10.7 Å apart. There, at one mean-value k-point, away from Γ, VASP relaxed 14 defect structures with PBEsol, and then, with r²SCAN, the best at each charge that the defect held. A relaxation stops, often at its first step in the second functional, once it is predicted to gain under 4 meV more in the first or 8 meV in the second, and that gain is counted. One that runs out of steps may have up to 50 meV left. The size correction (after Kumagai and Oba) uses a static permittivity of 10.8 to 11.3 by axis.", "Only the nearest neighbours are listed, so longer bonds may be left out.", "The remaining notes are on the crystal's structure and ground state.", "r²SCAN puts Cu's and Ag's filled d levels too high, so such a compound's gap is typically 0.6 to 1.1 eV too narrow, and can close."], "values": {"host_band_gap_eV": 2.03, "stable_charges": [2, 0], "transition_levels": [{"charges": "+2/0", "above_valence_band_eV": 0.53, "below_conduction_band_eV": 1.5}]}, "structure": {"cell": {"a": 5.697, "c": 11.364}, "sites": [["Cu", "2a", 0, 0, 0], ["Cu", "2c", 0, 0.5, 0.25], ["In", "2b", 0, 0, 0.5], ["Al", "2d", 0, 0.5, 0.75], ["Se", "8g", 0.2337, 0.2368, 0.8681]], "relaxed_in": "r²SCAN", "starting_structure": "a calculated one from the Materials Project"}, "ground_state": {"method": "r²SCAN", "program": "our DFT code", "energy_above_hull_meV_per_atom": 4, "magnetic_order": "none"}, "notes_on_the_results": {"notes": ["VASP then ran DD-RSH-CAM on five of the defect's structures and on the perfect cell, with the atoms held. Those are the states that were stable in r²SCAN or might become so, and the hybrid hasn't tested any other charge. The valence-band top is the perfect cell's highest level, moved by r²SCAN's step from its k-point to the true top, and the gap of 2.0 eV is DD-RSH-CAM's by our DFT code. DD-RSH-CAM's share of exact exchange falls from 100% at short range to 12% at long range, which is the inverse of the crystal's electronic permittivity, and is half way between at 0.4 Å. In our tests DD-RSH-CAM gives Cu₂O its measured gap, but makes those of CuCl, CuBr and CuI 0.5 to 0.8 eV too wide.", "As the Fermi level rises through the gap, the defect's charge goes from +2 to 0. (+2/0) lies 0.53 eV above the valence-band top and 1.50 eV below the conduction-band bottom. It takes more than one electron at once (negative U), and there the charge +1 lies 1.09 eV higher. No negative state was found to be stable in the gap (though the crossing (0/−2) lies only 0.04 eV inside the conduction band).", "Counting from the valence-band top, the study from r²SCAN's energies, in HSE06's gap of 1.5 eV, has (+2/0) at 0.26 eV. That puts (+2/0) 1.21 eV below HSE06's conduction-band bottom.", "At a charge of +2, one In atom nearby moves 1.0 Å away from the site, and then has 3 Se at 2.54 to 2.59 Å and 1 Cu at 2.99 Å. At a charge of 0, its nearest Al (at first 2.41 Å away) moves about 0.15 Å inwards, its 2 nearest Cu (at first 2.43 Å away) move about 0.55 Å outwards, and its nearest In (at first 2.61 Å away) moves about 0.75 Å inwards."]}, "run_times": {"this_property": ["Our DFT code, r²SCAN DFPT permittivity and Born charges with their ground state (8 atoms, 200 k-points, further k-points of its own for the field's response): 1.7 min on 16 vCPUs (AMD EPYC).", "Our DFT code, RPA@r²SCAN dielectric matrix at one q-point with its ground state (8 atoms, 4 k-points, 769 empty bands, 150 eV screening cutoff): 16 s on 16 vCPUs (Intel Xeon).", "Our DFT code, DD-RSH-CAM single point (8 atoms, 75 k-points): 52 s on 16 vCPUs (Intel Xeon).", "Our DFT code, r²SCAN single point (8 atoms, 4×4×4 k-mesh): 9 s on 4 vCPUs (Intel Xeon Platinum 8488C).", "Our DFT code, HSE06 single point (8 atoms, 75 k-points): 30 s on 16 vCPUs (Intel Xeon).", "Our DFT code, r²SCAN single point with band energies (8 atoms, 5×5×5 k-mesh, bands at 4 k-points): 11 s on 4 vCPUs (Intel Xeon 6975P-C).", "Our DFT code, r²SCAN DFPT Γ-point phonons, permittivity and Born charges with their ground state (8 atoms, 200 k-points, further k-points of its own for the field's response): 2.2 min on 16 vCPUs (AMD EPYC).", "pydefect, finite-size charge corrections, 18 runs: 2 to 3 s each on 4 vCPUs, summing to 39 s.", "Its runs, timed or not, include those on the perfect crystal, and the semilocal search for the defect's structures."]}}